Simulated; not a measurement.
{"formula": "Tl2FeBr2F2", "space_group": "C2/m", "property": "refractive index and optical absorption", "method": {"name": "r²SCAN+U+rVV10 by independent particles, moved to HSE06's gap, without excitons, local fields, phonons or spin–orbit coupling", "program": "dft", "known_error": "We have no test on magnets, and in our tests on 54 other crystals with direct gaps over 1.2 eV, it missed the refractive index measured below the gap by 3% on average."}, "notes": ["In a magnet one shift for all transitions is crude, and those within an ion's own shell, which colour many such crystals, are missing. Local fields would lower the index and the absorption most for light polarised perpendicular to its layers. In our tests on four layered semiconductors, that index less the one within the layers was 0.2 to 0.6 too high, so a large birefringence may be half the real one, and a small one many times too small or of the wrong sign. If p, d or f levels of Tl form a band edge, spin–orbit coupling mixes them, which can brighten a weak or forbidden transition, though not one that parity forbids, and can shrink the spread between polarisations.", "Spin–orbit coupling, which is left out, narrows the band gap by an estimated 0.15 eV, and may move the onsets by as much.", "The onsets share the error of HSE06's gap. In our tests on 44 magnetic insulators of 3d metals, HSE06 missed the measured gap, mostly an edge of absorption, by 0.7 eV on average, and was usually too wide.", "The remaining notes are on the crystal's structure and ground state.", "In our tests on five chlorides and bromides, the gap in r²SCAN with a U was up to 1.5 eV too narrow. We have tested no fluoride, whose gap may be several eV too narrow.", "With spin–orbit coupling a gap in r²SCAN+U+rVV10 is usually too narrow, so it needn't be nearer the real one than the gap without.", "r²SCAN+U+rVV10 can choose the wrong magnetic order, or give one to a crystal that really has none."], "values": {"refractive_index_at_long_wavelengths": 2.07, "electronic_permittivity": 4.28, "refractive_index_at_589_nm": 2.15, "refractive_index_at_589_nm_by_polarisation": {"nearly perpendicular to the ab plane": 2.11, "along b": 2.13, "at 10° from a": 2.19}, "birefringence_at_long_wavelengths": 0.065, "birefringence_at_589_nm": 0.08, "abbe_number": 19, "onset_of_direct_absorption_at_1_per_μm_eV": 3.88, "onset_above_band_gap_eV": 0.43, "onset_of_direct_absorption_at_10_per_μm_eV": 4.36, "direct_absorption_at_589_nm_per_μm": 0, "efficiency_of_an_ideal_solar_cell_0.5_μm_thick_by_direct_absorption_percent": 0.2}, "structure": {"cell": {"a": 12.424, "b": 3.973, "c": 7.809, "beta": 122.18}, "sites": [["Tl", "4i", 0.173, 0, 0.7159], ["Fe", "2a", 0, 0, 0], ["Br", "4i", 0.4419, 0, 0.7249], ["F", "4i", 0.1741, 0, 0.0638]], "relaxed_in": "r²SCAN+U+rVV10 (U = 2.5 eV on Fe)", "starting_structure": "a calculated one from the Alexandria database"}, "ground_state": {"method": "r²SCAN+U+rVV10", "program": "dft", "energy_above_hull_meV_per_atom": 45, "magnetic_order": "antiferromagnetic"}, "notes_on_the_results": {"notes": ["Every transition is moved up by 0.38 eV, which makes the least direct gap 3.68 eV, as in HSE06. The band gap in HSE06 is 3.45 eV, and without phonons nothing is absorbed between the two.", "The transition across r²SCAN+U+rVV10's least direct gap is weak: its Kane energy 2|p|²/m is 0.55 eV, as a mean over polarisations. That is summed over the 2 transitions within about 0.03 eV of the lowest. The first transition at that point whose mean Kane energy is 1 eV or more lies 0.21 eV higher.", "Some polarisation reaches 1 per μm at 3.84 eV, and at 3.95 eV all of them do, a spread of 0.11 eV. The first polarisation lies nearly perpendicular to the ab plane and the last along b, 90° apart.", "Up to 11 eV, the mean ε₂, smoothed by 0.1 eV, has a peak of 6.6 at 6.3 eV."]}, "run_times": {"this_property": ["HSE06 single point with band energies, 2 runs (14 atoms, 25 k-points, bands at 9 k-points, spin-polarised): 53 to 72 s each on 16 vCPUs (Intel Xeon).", "PBEsol+U single point, 2 runs (14 atoms, 12 k-points, spin-polarised): 4 to 9 s each on 4 vCPUs.", "PBEsol+U search for the lowest filling of the orbitals (14 atoms, 12 k-points, spin-polarised, light settings): 44 s on 4 vCPUs (Intel Xeon).", "r²SCAN+U+rVV10 single point with independent-particle optics (14 atoms, 120 k-points, 60-point k-mesh for the optics, 141 bands, k·p interpolation between the k-points, spin-polarised): 94 s on 16 vCPUs (Intel Xeon).", "r²SCAN+U+rVV10 single point with independent-particle optics (14 atoms, 120 k-points, 1 k-point for the optics, 38 empty bands, spin-polarised): 20 s on 16 vCPUs (AMD EPYC).", "Together these used 68 vCPU-minutes."]}}